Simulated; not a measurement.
{"formula": "BaCu(SeO4)2", "space_group": "P-1", "property": "dielectric response", "method": {"name": "r²SCAN finite displacements for the vibrations and the Born charges, by forces and Berry phases, and HSE06 perturbation theory for the electronic permittivity, at 0 K, in its magnetic order", "program": "dft", "known_error": "In our tests of this method on magnetic insulators in which HSE06 gave a value, most of them with a U, the electronic permittivity was typically 5% from the measured one (12 crystals, whose mean errors reached 10%), and the static one typically 7% (15, many measured at room temperature, whose mean errors reached 21%)."}, "notes": ["Perturbation theory here doesn't take r²SCAN with spin, so the electronic permittivity is HSE06's, on the same structure.", "The indices and the reflectance, at normal incidence, hold well below the gap and above the vibrations, and the polarisability is by Clausius and Mossotti's relation. A single permittivity is a mean over directions, and the single index and the reflectance follow from the mean electronic permittivity. The principal indices are listed lowest first, and the birefringence is their spread.", "Tensors have x along a and y in the plane of a and b, and a Born tensor is that of the atom at its site's listed position, with a row for each direction of the field. An element's sites are numbered in the structure's order.", "The listed frequencies are harmonic, at Γ and transverse, with each degenerate set given once. Stability away from Γ wasn't calculated.", "The remaining notes are on the crystal's structure and ground state.", "r²SCAN can choose the wrong magnetic order, or give one to a crystal that really has none."], "caution": "Some of these results are doubtful; see the notes after them.", "structure": {"cell": {"a": 4.929, "b": 5.006, "c": 8.053, "alpha": 87.89, "beta": 72.38, "gamma": 61.92}, "sites": [["Ba", "1a", 0, 0, 0], ["Cu", "1g", 0, 0.5, 0.5], ["Se", "2i", 0.4999, 0.2573, 0.7228], ["O", "2i", 0.1428, 0.75, 0.3378], ["O", "2i", 0.2247, 0.544, 0.6548], ["O", "2i", 0.3653, 0.3299, 0.9395], ["O", "2i", 0.4664, 0.0739, 0.3236]], "relaxed_in": "r²SCAN", "starting_structure": "a calculated one from the Alexandria database"}, "values": {"static_permittivity": 8.56, "electronic_permittivity": 3.11, "ionic_permittivity": 5.45, "refractive_index": 1.76, "principal_refractive_indices": [1.71, 1.773, 1.81], "birefringence": 0.1, "reflectance_below_the_gap": 0.076, "electronic_polarisability_Å3_per_formula_unit": 16.4, "static_permittivity_tensor": [[8.56, -0.5, -0.09], [-0.5, 8.45, 0.36], [-0.09, 0.36, 8.68]], "electronic_permittivity_tensor": [[3.27, 0.03, -0.01], [0.03, 3.07, -0.11], [-0.01, -0.11, 3.0]], "born_charges_e": [{"site": "Ba", "mean": 2.75, "tensor": [[2.79, -0.04, -0.07], [0.08, 2.76, -0.23], [-0.1, -0.06, 2.72]]}, {"site": "Cu", "mean": 2.28, "tensor": [[2.61, 0.57, -0.05], [-0.3, 2.08, -0.13], [0.07, -0.17, 2.15]]}, {"site": "Se", "mean": 3.55, "tensor": [[3.87, -0.53, 0.06], [0.47, 3.36, -0.18], [-0.14, -0.29, 3.41]]}, {"site": "O1", "mean": -1.54, "tensor": [[-2.18, -0.21, 0.47], [-0.31, -1.13, 0.35], [0.55, 0.31, -1.3]]}, {"site": "O2", "mean": -1.51, "tensor": [[-1.72, 0.61, -0.55], [0.39, -1.53, 0.24], [-0.51, 0.31, -1.28]]}, {"site": "O3", "mean": -1.6, "tensor": [[-1.38, 0.08, -0.01], [-0.1, -1.34, 0.01], [0.01, -0.03, -2.06]]}, {"site": "O4", "mean": -1.43, "tensor": [[-1.3, -0.22, 0.09], [-0.34, -1.78, -0.24], [0.1, -0.19, -1.2]]}], "infrared_active_frequencies_cm-1": [68, 84, 97, 112, 134, 154, 199, 232, 277, 330, 349, 386, 442, 470, 802, 813, 834, 878], "permittivity_that_each_adds": [0.25, 0.85, 1.18, 0.75, 0.29, 0.28, 0.12, 0.42, 0.02, 0.07, 0.12, 0.27, 0.21, 0.15, 0.12, 0.18, 0.07, 0.1], "other_optical_frequencies_cm-1": [95, 118, 150, 177, 183, 275, 344, 363, 417, 436, 446, 788, 818, 870, 887], "highest_polar_longitudinal_frequency_cm-1": 928}, "ground_state": {"method": "r²SCAN", "program": "dft", "energy_above_hull_meV_per_atom": 39, "magnetic_order": "antiferromagnetic", "kind_of_order_is_decided_in_this_method": false}, "notes_on_the_results": {"notes": ["Of the 5.45 that the ions add to the mean permittivity, 1.18 comes from the vibration at 97 cm⁻¹ (kinetic energy 45% Ba, 38% O and 14% Se), 0.85 from that at 84 cm⁻¹ (69% Ba, 11% O and 11% Se) and 0.75 from that at 112 cm⁻¹ (44% Ba and 43% O). The lowest vibration that adds 0.1 or more is at 68 cm⁻¹ (50% Ba, 30% O and 15% Cu), and adds 0.25. The polar vibrations' mean frequency, weighted by what each adds and taken over inverse squares, is 116 cm⁻¹.", "The lowest optical vibration's kinetic energy is 50% Ba, 30% O and 15% Cu, and the highest one's 79% O and 21% Se.", "Where the gap without exact exchange is narrow or closed, as it is here, HSE06's electronic permittivity can be far off.", "The structure's symmetry forbids piezoelectricity.", "For comparison, the crystal was relaxed again and calculated wholly in PBEsol, with a U of 7 eV on Cu. Its volume there is 1.2% smaller. Its gap on the k-mesh is then 2.23 eV. That gives a mean electronic permittivity of 3.63 and a static one of 9.97, with the lowest vibration at 65 cm⁻¹. That relaxation, and any run in PBEsol with phonons or Berry phases, count in this record's times, but not in its values.", "The remaining notes are on the crystal's structure and ground state.", "The crystal's relaxation began in space group R-3 with 12 atoms in the primitive cell, and didn't keep that symmetry.", "The magnetic order is undecided, since the lowest states are too close to rank with confidence.", "The gap depends on the order: in r²SCAN and on the same k-points, another state, with a net moment of 1.0 μB per formula unit, has a gap that is 0.13 eV narrower.", "Without a U, the gap in r²SCAN of a compound with moments on an open d shell can be several times too narrow."]}, "run_times": {"this_property": ["r²SCAN finite-difference Γ-point phonons with their ground state (24 atoms, 84 k-points, spin-polarised): 25 min on 16 vCPUs (Intel Xeon).", "r²SCAN single point with Berry-phase polarisation, 37 runs (24 atoms, 200 k-points, spin-polarised): 43 s to 3.4 min each on 16 vCPUs, summing to 77 min.", "HSE06 single point (24 atoms, 30 k-points, spin-polarised): 1.9 min on 16 vCPUs (Intel Xeon).", "HSE06 DFPT permittivity and Born charges with their ground state (24 atoms, 30 k-points, further k-points of its own for the field's response, spin-polarised): 12 min on 32 vCPUs (Intel Xeon).", "PBEsol+U single point, 4 runs (24 atoms, spin-polarised): from 21 s (16 k-points, light settings) to 51 s (30 k-points) on 4 vCPUs (Intel Xeon), summing to 2.3 min.", "PBEsol+U single point (24 atoms, 128 k-points, spin-polarised): 14 s on 16 vCPUs (AMD EPYC).", "PBEsol+U search for the lowest filling of the orbitals, 2 runs (24 atoms, 12 k-points, spin-polarised, light settings): 23 to 26 s each on 4 vCPUs (Intel Xeon).", "PBEsol+U relaxation (24 atoms, 30 k-points, spin-polarised, 7 steps): 11 s on 16 vCPUs (AMD EPYC).", "PBEsol+U single point with band energies, 3 runs (24 atoms, 128 k-points, spin-polarised): from 24 s (bands at 30 k-points) to 91 s (bands at 137 k-points) on 16 vCPUs, summing to 3.0 min.", "PBEsol+U DFPT Γ-point phonons, permittivity and Born charges with their ground state (24 atoms, 48 k-points, further k-points of its own for the field's response, spin-polarised): 6.4 min on 16 vCPUs (Intel Xeon).", "Together these used 37 vCPU-hours."]}}